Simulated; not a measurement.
{"formula": "CoCO3", "space_group": "R-3c", "property": "the elastic constants, and the bulk, shear and Young's moduli", "method": {"name": "small strains, starting from the crystal as relaxed in MS2", "program": "VASP 6.6.1", "run_in": "MS2", "as_run": ["VASP strained the relaxed crystal, in MS2."], "by_quantity": ["bulk modulus: MS2, Hill's mean"], "in_general": "The cell is strained slightly along each independent direction, its atoms are relaxed, and the elastic constants are read from the stresses, in the ground state's own method and magnetic order. The moduli are Hill's means for a dense polycrystal at 0 K. They say how a perfect crystal gives at first, and nothing of when it yields or breaks. Our DFT code, VASP or ABINIT gives the forces and stresses, and our own scripts fit the constants to them. Outside our DFT code they also relax the atoms, and they correct VASP's stress for its cutoff."}, "notes": ["VASP strained the relaxed crystal, in MS2."], "values": {"bulk_modulus_in_GPa": 131, "shear_modulus_in_GPa": 60, "Young's_modulus_in_GPa": 156}, "structure": {"cell": {"a": 4.667, "c": 14.792}, "sites": [["Co", "6b", 0, 0, 0], ["C", "6a", 0, 0, 0.25], ["O", "18e", 0.2757, 0, 0.25]], "relaxed_in": "MS2", "starting_structure": "a measured one from the Crystallography Open Database"}, "notes_on_the_results": {"notes": ["Elastic constants in GPa (atoms relaxed under strains of about 1%, x along a and y in the plane of a and b): C₁₁ = 261, C₁₂ = 112, C₁₃ = 81.5, C₃₃ = 159, C₄₄ = 52.6, C₁₄ = 17.0.", "A polycrystal, by Hill's mean: bulk modulus 131 GPa, shear modulus 59.9 GPa, Young's modulus 156 GPa, Poisson's ratio 0.30."]}, "run_times": {"this_calculation": ["The learned potential PET-OMat, finite-difference Hessian to precondition DFT's relaxation, 5 runs (10 atoms): 8 to 11 s each on 4 vCPUs (Intel Xeon), summing to 44 s.", "VASP, MS2 relaxation in a fixed cell for the elastic constants, 5 runs (10 atoms, 200 k-points, spin-polarised): from 6.4 min (2 steps) to 19 min (4 steps) on 16 vCPUs, summing to 64 min.", "Together these used 17 vCPU-hours."]}}